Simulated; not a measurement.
{"formula": "Rb4Mg3H10", "space_group": "Cmce", "property": "point defect", "of": {"defect": "Co on Mg's site", "site": ["Mg", "4a", 0, 0, 0]}, "method": {"name": "HSE06 supercell at one k-point, with the atoms held where r²SCAN left them after a search in PBEsol, and corrected for its size", "program": "VASP 6.6.1, with our DFT code for the band gap and the permittivities, and pydefect 0.10.1 for the correction", "known_error": "Twelve levels of V to Ni in five semiconductors, none an oxide or halide, lay 0.2 eV too near the valence band on average and up to 0.75."}, "notes": ["Where Co has a partly filled d or f shell, its levels are less sure, since its structures and spins come from semilocal functionals, and a hybrid too can misplace such a shell.", "The remaining notes are on the crystal's structure and ground state.", "The gap in r²SCAN is typically 20 to 30% too narrow, by our tests."], "caution": "Some of these results are doubtful; see the notes after them.", "structure": {"cell": {"a": 6.004, "b": 14.091, "c": 13.393}, "sites": [["Rb", "8f", 0, 0.04, 0.3611], ["Rb", "8f", 0, 0.243, 0.1042], ["Mg", "4a", 0, 0, 0], ["Mg", "8f", 0, 0.1239, 0.844], ["H", "8e", 0.25, 0.3856, 0.25], ["H", "8f", 0, 0.0252, 0.1447], ["H", "8f", 0, 0.2426, 0.3554], ["H", "16g", 0.2135, 0.0988, 0.9616]], "relaxed_in": "r²SCAN", "starting_structure": "a calculated one from the Materials Project"}, "values": {"host_band_gap_eV": 4.46, "stable_charges": [3, 1, 0, -1], "further_charges_may_be_stable": true, "transition_levels": [{"charges": "+3/+1", "above_valence_band_eV": 0.69, "below_conduction_band_eV": 3.77}, {"charges": "+1/0", "above_valence_band_eV": 3.12, "below_conduction_band_eV": 1.35}, {"charges": "0/-1", "above_valence_band_eV": 3.55, "below_conduction_band_eV": 0.92}]}, "ground_state": {"method": "r²SCAN", "program": "our DFT code", "energy_above_hull_meV_per_atom": 0, "magnetic_order": "none"}, "notes_on_the_results": {"notes": ["Charges from +3 to −1 were calculated, in a supercell of 102 atoms whose images lie 11.4 Å apart. There, at one mean-value k-point, away from Γ, VASP relaxed 24 defect structures with PBEsol, and then, with r²SCAN, the best at each charge that the defect held. A relaxation stops, often at its first step in the second functional, once it is predicted to gain under 4 meV more in the first or 8 meV in the second, and that gain is counted. One that runs out of steps may have up to 50 meV left. The size correction (after Kumagai and Oba) uses a static permittivity of 6.8 to 10.8 by axis. Of two sites it is on the one that is lowest at a charge of +1, by 0.87 eV in PBEsol. Its other charges were started only there, and on another site its levels may differ.", "VASP then ran HSE06 on six of the defect's structures and on the perfect cell, with the atoms held. Those are the states that were stable in r²SCAN or might become so, with any other spin that lay lowest in PBEsol but that neither of the two could hold, and the hybrid hasn't tested any other charge. The valence-band top is the perfect cell's highest level, moved by r²SCAN's step from its k-point to the true top, and the gap of 4.5 eV is HSE06's by our DFT code.", "As the Fermi level rises through the gap, the defect's charge goes from +3 to +1, then 0, then −1. (+3/+1) lies 0.69 eV above the valence-band top and 3.77 eV below the conduction-band bottom. It takes more than one electron at once (negative U), and there the charge +2 lies 1.14 eV higher. (+1/0) lies 3.12 eV above the valence-band top and 1.35 eV below the conduction-band bottom. (0/−1) lies 3.55 eV above the valence-band top and 0.92 eV below the conduction-band bottom.", "Counting from the valence-band top, the study from r²SCAN's energies, in the same gap, has (+3/+1) at 0.66 eV; (+1/0) at 3.25 eV; (0/−1) at 3.70 eV.", "At a charge of +1, it has 6 H at 1.55 Å, where Mg had 6 H at 1.96 Å. At a charge of 0, with one unpaired electron and 88% of the atoms' spin on one Co, it has 6 H at 1.61 to 1.79 Å, where Mg had 6 H at 1.96 Å. At a charge of +3, it has 7 H at 1.49 to 1.54 Å, where Mg had 6 H at 1.96 Å, and 3 H atoms have moved 2.4 to 3.1 Å off their sites. At a charge of −1, with two unpaired electrons and 93% of the atoms' spin on one Co, it has 6 H at 1.83 Å, where Mg had 6 H at 1.96 Å.", "No charge more positive than +3 was calculated, though it may reach one, so a level may be missing. Only the nearest neighbours are listed, so longer bonds may be left out.", "HSE06 often makes so wide a gap too narrow, by a few tenths of an eV or, in the widest, by over 2 eV, so levels may lie further from one edge or both than is given, and one just inside the true gap may be missed."]}, "run_times": {"this_property": ["Our DFT code, r²SCAN single point (34 atoms, 16 k-points): 17 s on 4 vCPUs (Intel Xeon).", "Our DFT code, HSE06 single point with band energies (34 atoms, 12 k-points, bands at 4 k-points): 3.0 min on 16 vCPUs (Intel Xeon).", "Our DFT code, r²SCAN single point with band energies (34 atoms, 40 k-points, bands at 4 k-points): 16 s on 16 vCPUs (Intel Xeon).", "Our DFT code, r²SCAN DFPT Γ-point phonons, permittivity and Born charges with their ground state (34 atoms, 16 k-points, further k-points of its own for the field's response): 1.7 min on 16 vCPUs (Intel Xeon).", "pydefect, finite-size charge corrections, 31 runs: 2 to 4 s each on 4 vCPUs (AMD EPYC), summing to 80 s.", "Its runs, timed or not, include those on the perfect crystal, and the semilocal search for the defect's structures."]}}